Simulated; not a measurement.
{"subject": "A step of wet etching: the Ga–N bond of GaCl₂(H₂O)–NHGa(OH)₂(H₂O), attacked in water by water, with 3 further water molecules", "context": "The cluster is a free molecule that stands for one site of GaN, with no lattice to hold it. A metal starts with at most four neighbours here, fewer than it has in many solids, and so may react far more easily than its film. Its levels include its uptake of water, which is taken to be fast, so they aren't like for like with a nonmetal's. It can take up only the case's own few waters, which it shares with any second metal, so it may still have too few. The etchant is met in rinses and every aqueous bath. Clusters and etchants are crossed systematically, so this needn't be a workable etch, and one step's rate isn't a film's etch rate.", "cluster_smiles": "[OH][Ga]([OH])(<-[OH2])[NH:2][Ga:1](<-[OH2])([Cl])[Cl]", "etchant_smiles": "[OH2:3]", "numbered_atoms": "1 is the centre, 2 leaves it, and 3 or an atom like it attacks. Protons on N, O, S and halogens are free to move, so the names are of the starting forms.", "total_charge": 0, "method": {"search": "A learned potential (OrbMol-v2), with a correction for the solvent that we fitted to DFT, searched at random for the complexes, intermediates and saddles, with protons passing directly or by way of the other molecules. It kept only paths on which the named etchant breaks the named bond, though a water may bind the centre too, and which leave the cluster's other bonds whole. So an attack by another of the molecules, on another bond or on a capping group may be faster. It also left out structures with a further bridge to a metal, which can be much lower. Most of that search ran on a quicker network that we taught to copy the potential, which then refined the lowest. A second search tried more of the waters on each metal, and other ways of sharing them and their protons, at the minima and saddles of the likelier paths, and a third did so again at those that then seemed to decide the barrier. DFT converged those that seemed clearly lower, and ωB97M-V chose among them. B3LYP-D4 binds each of a metal's ligands about 10 kJ/mol more weakly than ωB97M-V. That, and its liking for H₃O⁺, were then allowed for in choosing those forms, the paths and the side wells. All structures are closed shells, so no path by way of radicals, or of the solid's own electrons and holes, was searched.", "structures_and_vibrations": "B3LYP-D4 in PySCF, in a C-PCM continuum of water with SMD's radii (but at least 2 Å for metals), then converged the lowest candidates, followed each saddle downhill to both its ends by relaxations in short steps, and gave the vibrations, by differences of its forces. Its basis is def2-SVP on H to F, and def2-TZVP on heavier atoms without the main groups' f functions, with diffuse functions on N, chalcogens and halogens. Every structure, vibration and energy here is from DFT or beyond. ", "energies": "Final energies are single points by PySCF, in the def2-TZVPD basis with density fitting, in SMD's continuum of water at 25 °C, with SMD18's radii for Br and I and at least 2 Å for each metal. Elements past Kr have def2's scalar-relativistic core potentials, and there is no other relativity, no spin–orbit coupling and no counterpoise correction. The second continuum is C-PCM, with 1.2 times the van der Waals radii (1.32 Å for H, and at least 2.4 Å for metals) and no surface tensions. The values in a vacuum are on the same structures. There most ions with two or more negative charges don't bind their last electrons, which only the basis holds in. CCSD(T) is a composite estimate of its basis limit in a vacuum, with ωB97M-V's solvation energy added: Hartree–Fock in quadruple zeta, MP2's correlation extrapolated from triple and quadruple zeta (both by PySCF), and Psi4's DLPNO-CCSD(T) less its local MP2 in triple zeta, with its normal cut-offs, but for a tight one on pairs and looser ones on triples. The bases are jun-cc-pV(n+d)Z for H, B to F and Al to Cl, cc-pwCVnZ for the d block, and aug-cc-pwCVnZ less its highest diffuse shell for the heavier p block, with core potentials from Cu on. The d block's outer cores and the heavier p block's d shells are correlated, and other cores are frozen. On 14 small reactions of ours, the local approximation was 0.014 eV (0.6% of their mean size) from canonical CCSD(T) on average, and at most 0.04 eV (3%), and bound every complex a little too weakly.", "charges_and_bond_orders": "Charges, Wiberg's bond orders (both in intrinsic atomic orbitals) and frontier levels are ωB97M-V's in SMD. Atoms are numbered by their lines in that point's own structure, and angles are in degrees.", "free_energies": "A free energy adds to each method's energy the zero-point and thermal terms of a rigid rotor and harmonic oscillator, with Grimme's free-rotor entropy for soft modes, at 1 mol/L. Each state is the lowest arrangement that was found for it, with no symmetry number or entropy of conformers, so values are for one bond. Changes of conformer and of hydrogen bonds, the moves of protons away from an intermediate's centre or within the reactants' and products' complexes, and a metal's uptake of water are all taken to be fast.", "barriers_and_rates": "The barrier is the largest rise in free energy along the path, from the separate reactants, their complex, or any intermediate that is reached before that rise's top. B3LYP-D4, with estimated thermal terms, judges which minima off the path are so reached. But where such a minimum seemed deep enough to raise the barrier, and its way in lay within about 30 kJ/mol of that top, ωB97M-V at 25 °C settles it for all methods. Every method's barrier is along the path that is lowest by ωB97M-V, which needn't be its own lowest. Rates are Eyring's, with no tunnelling or recrossing. The continuum is that of pure water at 25 °C at every temperature, which is a rough stand-in for a hot or concentrated bath, and its own entropy is counted in the energy. Bringing molecules together costs a gas's entropy here, so a barrier from the separate reactants probably grows too fast with temperature, by roughly 15 kJ/mol in 100 K, and these rates give no reliable activation energy."}, "known_errors": "These calculations missed their check against measurements, in every method. On 31 measured rates of molecules in water, ωB97M-V's barriers are 13 kJ/mol (17%) off on average, which is over a hundredfold in rate. It orders 49 of 53 clearly different pairs of molecules' rates rightly, but its differences are about as far off as the measured ones are large. Against 19 etch rates of Si, Ge and their compounds, each taken as one site's barrier, it's 27 kJ/mol (30%) off, and orders only 16 of 21 clear pairs rightly, so it doesn't predict selectivities. Its 22 activation energies are 30 kJ/mol (51%) too low on average. No molecule tested an oxidation, fluoride's attack on Si, or any bond of Si or Ge but Si–O, and nothing tested HfO₂, ZrO₂, a low-k film or any III–V compound but AlN. For metals, ωB97M-V's barriers are 15 kJ/mol (29%) too low on average for eight exchanges on dissolved Al and Ga. Against nine etch rates of metals' oxides they are 44 (54%) too low, and order only 8 of 14 clear pairs rightly. In our own tests, three new searches in place of the one, with an earlier and less thorough way of following them up, moved 102 barriers by 4 kJ/mol (6%) on average, 13 of them by over 10, and by at most 26. Converging and vibrating the structures again in a triple-zeta basis on every atom moved 21 smaller cases' barriers by 1.2 kJ/mol (1.4%) on average, and by at most 4. The forces leave out the grid's response. Adding it, on a finer grid, moved 34 structures' free energies by 0.3 kJ/mol on average (0.4% of a typical barrier), and by at most 3.", "separate_reactants": {"about": "The zero of every level is the cluster alone at 1 mol/L, and the etchant together with its waters at 13.8 mol/L, which is pure water's 55.3 shared among such clusters, each in the continuum. The cluster's form has NH₂(Ga)(Ga) and OH(Ga) in place of the named form's NH(Ga)(Ga) and OH₂(Ga), since none was found that is clearly lower by ωB97M-V. Its metal has taken up no more water there, so the other levels include any that it then binds.", "cluster": {"centre": "Ga6", "centre's_charge": 1.06, "centre's_neighbours": [{"atoms": "Ga6–N5", "group": "NH₂(Ga), which leaves", "length_ang": 1.967, "bond_order": 0.54, "charge": -0.95, "hydrogen_bonds_accepted": 0}, {"atoms": "Ga6–O7", "group": "OH", "length_ang": 1.862, "bond_order": 0.61, "charge": -0.86, "hydrogen_bonds_accepted": 1, "angle_from_the_leaving_atom": 102}, {"atoms": "Ga6–Cl8", "group": "Cl", "length_ang": 2.211, "bond_order": 0.84, "charge": -0.42, "hydrogen_bonds_accepted": 0, "angle_from_the_leaving_atom": 110}, {"atoms": "Ga6–Cl9", "group": "Cl", "length_ang": 2.213, "bond_order": 0.82, "charge": -0.42, "hydrogen_bonds_accepted": 0, "angle_from_the_leaving_atom": 109}], "highest_filled_eV": -10.791, "lowest_empty_eV": 0.265}, "etchant_with_its_waters": {"molecules": "4 H₂O", "highest_filled_eV": -11.552}}, "mechanism": "hydrolysis, in which the metal's uptake of water isn't counted as a step of its own", "lowest_path_found": [{"point": "the reactants' complex", "molecules": "Ga₂H₇NO₄Cl₂ + 4 H₂O", "free_energy_at_25_C_kJ_per_mol": {"ωB97M-V": 4.2, "PBE0-D3(BJ)": -4.0, "r²SCAN-D4": -6.8, "LC-ωPBE-D3(BJ)": 5.4, "ωB97M-V in C-PCM": 8.7}, "energy_without_thermal_terms_by_ωB97M-V_kJ_per_mol": -61.6, "centre": "Ga6", "centre's_charge": 1.06, "centre's_neighbours": [{"atoms": "Ga6–N5", "group": "NH₂(Ga), which leaves", "length_ang": 1.959, "bond_order": 0.55, "charge": -0.94, "hydrogen_bonds_accepted": 0}, {"atoms": "Ga6–O7", "group": "OH", "length_ang": 1.848, "bond_order": 0.63, "charge": -0.85, "hydrogen_bonds_accepted": 2, "angle_from_the_leaving_atom": 110}, {"atoms": "Ga6–Cl8", "group": "Cl", "length_ang": 2.231, "bond_order": 0.79, "charge": -0.42, "hydrogen_bonds_accepted": 1, "angle_from_the_leaving_atom": 108}, {"atoms": "Ga6–Cl9", "group": "Cl", "length_ang": 2.223, "bond_order": 0.83, "charge": -0.43, "hydrogen_bonds_accepted": 0, "angle_from_the_leaving_atom": 108}]}, {"point": "saddle 1", "what": "Between the two ends of its descents, Ga6–N5 breaks.", "unstable_mode_per_cm": "65i", "that_mode_mostly_changes": ["N5–Ga6"], "free_energy_at_25_C_kJ_per_mol": {"ωB97M-V": 51.8, "PBE0-D3(BJ)": 49.3, "r²SCAN-D4": 42.1, "LC-ωPBE-D3(BJ)": 58.6, "ωB97M-V in C-PCM": 32.7}, "energy_without_thermal_terms_by_ωB97M-V_kJ_per_mol": -0.1, "centre": "Ga6", "centre's_charge": 1.05, "centre's_neighbours": [{"atoms": "Ga6–N5", "group": "NH₂(Ga), which leaves", "length_ang": 3.199, "bond_order": 0.07, "charge": -0.99, "hydrogen_bonds_accepted": 0}, {"atoms": "Ga6–O7", "group": "OH", "length_ang": 1.863, "bond_order": 0.6, "charge": -0.86, "hydrogen_bonds_accepted": 1, "angle_from_the_leaving_atom": 72}, {"atoms": "Ga6–Cl8", "group": "Cl", "length_ang": 2.262, "bond_order": 0.76, "charge": -0.48, "hydrogen_bonds_accepted": 0, "angle_from_the_leaving_atom": 174}, {"atoms": "Ga6–Cl9", "group": "Cl", "length_ang": 2.221, "bond_order": 0.8, "charge": -0.44, "hydrogen_bonds_accepted": 0, "angle_from_the_leaving_atom": 80}, {"atoms": "Ga6–O10", "group": "OH", "length_ang": 1.864, "bond_order": 0.6, "charge": -0.86, "hydrogen_bonds_accepted": 1, "angle_from_the_leaving_atom": 74}]}, {"point": "the products' complex", "molecules": "GaH₇NO₃⁺ + GaH₂O₂Cl₂⁻ + 3 H₂O", "free_energy_at_25_C_kJ_per_mol": {"ωB97M-V": -20.9, "PBE0-D3(BJ)": -28.7, "r²SCAN-D4": -33.0, "LC-ωPBE-D3(BJ)": -21.6, "ωB97M-V in C-PCM": -24.0}, "energy_without_thermal_terms_by_ωB97M-V_kJ_per_mol": -78.9, "centre": "Ga6", "centre's_charge": 1.07, "centre's_neighbours": [{"atoms": "Ga6–N5", "group": "NH₃(Ga), which leaves", "length_ang": 3.925, "bond_order": 0, "charge": -0.79, "hydrogen_bonds_accepted": 0}, {"atoms": "Ga6–O7", "group": "OH", "length_ang": 1.852, "bond_order": 0.61, "charge": -0.85, "hydrogen_bonds_accepted": 2}, {"atoms": "Ga6–Cl8", "group": "Cl", "length_ang": 2.24, "bond_order": 0.77, "charge": -0.43, "hydrogen_bonds_accepted": 1}, {"atoms": "Ga6–Cl9", "group": "Cl", "length_ang": 2.222, "bond_order": 0.82, "charge": -0.43, "hydrogen_bonds_accepted": 0}, {"atoms": "Ga6–O12", "group": "OH", "length_ang": 1.854, "bond_order": 0.61, "charge": -0.86, "hydrogen_bonds_accepted": 1}]}], "barrier": {"at_25_C_kJ_per_mol": {"ωB97M-V": 51.8, "PBE0-D3(BJ)": 53.4, "r²SCAN-D4": 48.9, "LC-ωPBE-D3(BJ)": 58.6, "ωB97M-V in C-PCM": 32.7}, "range_over_the_methods_kJ_per_mol": 25.9, "that_range_as_percent_of_ωB97M-V's_barrier": 50, "by_ωB97M-V_it_runs": "from the separate reactants to saddle 1", "its_parts_by_ωB97M-V_kJ_per_mol": {"energy_in_a_vacuum": -37.9, "the_continuum": 37.8, "zero_point_energy": 3.0, "thermal_enthalpy": -2.0, "minus_T_times_entropy": 51.0}, "the_same_rise_by_the_structures'_B3LYP-D4_kJ_per_mol": 42.9}, "rates": [{"celsius": 25, "barrier_by_ωB97M-V_kJ_per_mol": 51.8, "log10_of_the_rate_per_second_in_pure_water": {"ωB97M-V": 3.7, "PBE0-D3(BJ)": 3.4, "r²SCAN-D4": 4.2, "LC-ωPBE-D3(BJ)": 2.5, "ωB97M-V in C-PCM": 7.1}}, {"celsius": 80, "barrier_by_ωB97M-V_kJ_per_mol": 61.7, "log10_of_the_rate_per_second_in_pure_water": {"ωB97M-V": 3.7, "PBE0-D3(BJ)": 4.1, "r²SCAN-D4": 5.2, "LC-ωPBE-D3(BJ)": 2.8, "ωB97M-V in C-PCM": 6.6}}, {"celsius": 160, "barrier_by_ωB97M-V_kJ_per_mol": 76.0, "log10_of_the_rate_per_second_in_pure_water": {"ωB97M-V": 3.8, "PBE0-D3(BJ)": 4.1, "r²SCAN-D4": 5.0, "LC-ωPBE-D3(BJ)": 3.0, "ωB97M-V in C-PCM": 6.1}}], "net_reaction": {"about": "That bond's reaction with the neutral reagent, between separate molecules in the continuum with no explicit water, each at 1 mol/L but for water, which is pure. The form of [OH][Ga]([OH])(<-[OH2])[NH][Ga](<-[OH2])([Cl])[Cl] that is used has NH₂(Ga)(Ga) and OH(Ga) in place of the named form's NH(Ga)(Ga) and OH₂(Ga), since none was found that is clearly lower by ωB97M-V. The form of [NH2][Ga]([OH])([OH])<-[OH2] that is used has NH₃(Ga) and OH(Ga) in place of the named form's NH₂(Ga) and OH₂(Ga), since none was found that is clearly lower by ωB97M-V. Against eight measured equilibria, ωB97M-V's net reactions are 28 kJ/mol (109%) too favourable for the four in which HF replaces a borate's OH, and 6 (47%) off on average for the rest.", "smiles": "O + [OH][Ga]([OH])(<-[OH2])[NH][Ga](<-[OH2])([Cl])[Cl] >> [NH2][Ga]([OH])([OH])<-[OH2] + [OH][Ga](<-[OH2])([Cl])[Cl]", "free_energy_at_25_C_kJ_per_mol": {"ωB97M-V": -2.2, "PBE0-D3(BJ)": 5.1, "r²SCAN-D4": -0.3, "LC-ωPBE-D3(BJ)": 2.7, "CCSD(T)": -3.7, "ωB97M-V in C-PCM": 2.7}, "energy_without_thermal_terms_by_ωB97M-V_kJ_per_mol": 25.1}, "starts_in_the_search": 13058, "series": ["MCl₂(H₂O)–NHM(OH)₂(H₂O), in which what changes is the element M", "GaCl₂(H₂O)–NHGa(OH)₂(H₂O) with each etchant"], "structures_ang": {"the separate cluster": ["O -0.806 2.817 0.731", "Ga -0.280 1.371 -0.249", "O -0.263 1.582 -2.064", "O 1.573 0.936 0.286", "N -1.221 -0.248 0.352", "Ga -0.305 -1.973 0.116", "O 1.441 -1.564 0.618", "Cl -1.197 -3.506 1.437", "Cl -0.451 -2.572 -2.010", "H -0.575 3.653 0.298", "H -0.007 0.766 -2.522", "H -2.130 -0.288 -0.125", "H 1.878 1.396 1.087", "H -1.442 -0.135 1.349", "H 2.116 -2.152 0.248", "H 1.670 -0.081 0.448"], "the reactants' complex": ["O -1.298 2.622 0.535", "Ga -0.704 0.935 0.985", "O 1.214 1.031 0.800", "O -1.062 0.183 2.622", "N -1.525 -0.207 -0.384", "Ga -0.681 -1.758 -1.232", "O 1.137 -1.477 -1.409", "Cl -1.124 -3.554 0.016", "Cl -1.627 -2.036 -3.225", "O 1.618 1.217 -1.750", "O -0.741 2.596 -2.156", "O 0.225 -2.215 2.762", "O 2.231 -1.319 1.108", "H -0.869 3.322 1.050", "H 1.673 0.144 1.018", "H -0.810 0.757 3.361", "H -0.271 -2.770 2.137", "H -2.417 -0.535 0.007", "H 1.541 -2.106 -2.027", "H 1.436 0.250 -1.826", "H 0.784 1.677 -2.013", "H 1.456 1.211 -0.175", "H -1.791 0.430 -1.145", "H -0.966 2.749 -1.203", "H -0.269 -1.354 2.767", "H -0.642 3.478 -2.545", "H 1.571 -1.730 1.721", "H 1.912 -1.543 0.200"], "saddle 1": ["O 1.399 0.716 0.561", "Ga 0.691 -1.090 0.606", "O 0.243 -1.473 2.351", "O -1.053 -0.937 -0.215", "N 1.715 -1.973 -0.663", "Ga 1.255 -0.010 -3.148", "O 2.212 0.918 -1.846", "Cl 0.845 1.541 -4.743", "Cl 2.464 -1.601 -4.116", "O -0.443 -0.602 -2.656", "O -1.921 -0.300 3.418", "O -2.479 0.872 1.085", "O -0.364 2.594 1.056", "H 0.747 1.451 0.791", "H 1.017 -1.568 2.927", "H -0.905 -0.752 -1.215", "H -1.658 -0.242 0.178", "H 1.453 -2.944 -0.838", "H 2.400 1.824 -2.137", "H -0.274 3.010 1.927", "H -1.109 -0.768 3.078", "H 2.721 -1.947 -0.499", "H -1.124 -0.196 -3.214", "H -2.520 -1.004 3.709", "H -2.423 0.457 1.991", "H -3.415 1.053 0.912", "H 1.737 0.887 -0.393", "H -1.210 2.084 1.093"], "the products' complex": ["O -2.621 1.827 -0.441", "Ga -1.020 1.494 0.398", "O -1.130 -0.237 1.223", "O -0.458 2.717 1.629", "N 0.259 1.230 -1.089", "Ga 2.591 -0.173 1.741", "O 2.413 -0.322 -0.097", "Cl 2.765 1.980 2.336", "Cl 4.380 -1.258 2.489", "O -2.735 -0.145 -2.320", "O -1.559 -1.976 -0.629", "O 1.027 -0.907 2.411", "O 1.072 -2.399 -1.220", "H -3.370 1.885 0.171", "H -0.276 -0.507 1.725", "H 0.459 2.544 1.905", "H 0.587 2.121 -1.476", "H 1.094 0.692 -0.768", "H 3.238 -0.135 -0.570", "H -1.322 -0.972 0.535", "H -2.814 0.595 -1.665", "H -3.643 -0.353 -2.587", "H -0.175 0.705 -1.855", "H -1.977 -1.398 -1.313", "H 0.956 -0.828 3.375", "H -0.632 -2.142 -0.936", "H 1.589 -1.656 -0.813", "H 1.302 -2.380 -2.161"]}, "run_times": ["search by a learned potential (OrbMol-v2) plus a model of solvation (28 atoms): 692 s on 32 vCPUs (AMD EPYC).", "convergence of saddles, with the descents to their ends, by B3LYP-D4 in C-PCM water, in PySCF (28 atoms): 1,174 s on 16 vCPUs (AMD EPYC).", "relaxation of the lowest candidates by B3LYP-D4 in C-PCM water, in PySCF, 2 runs (28 atoms): 688 to 863 s each on 16 vCPUs (AMD EPYC).", "search by a learned potential (OrbMol-v2) plus a model of solvation, 10 runs (11 to 28 atoms): 32 to 1,365 s each on 16 vCPUs (AMD EPYC, Intel Xeon).", "vibrations by B3LYP-D4 in C-PCM water, in PySCF, 3 runs (28 atoms): 926 to 1,295 s each on 32 vCPUs (AMD EPYC).", "def2-TZVPD single points in PySCF, in four functionals in SMD water, and in ωB97M-V also in C-PCM and a vacuum, 3 runs (28 atoms): 831 to 1,117 s each on 8 vCPUs (AMD EPYC, Intel Xeon).", "relaxation of the lowest candidates by B3LYP-D4 in C-PCM water, in PySCF (16 atoms): 287 s on 8 vCPUs (AMD EPYC).", "vibrations by B3LYP-D4 in C-PCM water, in PySCF (16 atoms): 391 s on 16 vCPUs (AMD EPYC).", "relaxation of the lowest candidates by B3LYP-D4 in C-PCM water, in PySCF, 4 runs (3 to 12 atoms): 17 to 157 s each on 4 vCPUs (AMD EPYC, Intel Xeon).", "vibrations by B3LYP-D4 in C-PCM water, in PySCF, 4 runs (3 to 12 atoms): 7 to 235 s each on 4 vCPUs (AMD EPYC, Intel Xeon).", "search by a learned potential (OrbMol-v2) plus a model of solvation, 2 runs (3 to 8 atoms): 10 to 155 s each on 4 vCPUs (AMD EPYC).", "def2-TZVPD single points in PySCF, in four functionals in SMD water, and in ωB97M-V also in C-PCM and a vacuum, 5 runs (3 to 16 atoms): 18 to 517 s each on 4 vCPUs (AMD EPYC)."]}